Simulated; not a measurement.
{"step": "SiH2CH3* → SiHCH3* + H*", "face": "IrSi(011)", "about": "Part of a network of reactions for the thermal atomic layer deposition of IrSi on itself. The slab was cut from the crystal at rev-vdW-DF2's lattice (a = 5.556, b = 3.295, c = 6.265 Å), and is 7.4 Å thick, with its lowest 50% of atoms held and Si outermost. In rev-vdW-DF2 it had the lowest surface energy, by only 1 to 3%, of 38 endings of 9 low-index faces that aren't polar, each in its smallest cell, at chemical potentials midway between those of the film's equilibria with its two neighbouring solids. In rev-vdW-DF2's tests of this slab with Cl, CO and an adatom, a finer k-mesh than the energies' moved an energy of adsorption by up to 0.03 eV (1.6%), and more held layers by 0.07 eV (4.1%), where the percentages are of those energies' mean size.", "method": "Plane-wave PAW DFT in our DFT code. rev-vdW-DF2 made the structures and vibrations, from starts that learned potentials proposed, and r²SCAN+rVV10, optB88-vdW and RPBE are single points on those structures. optB88-vdW is close kin to rev-vdW-DF2, so their agreement shows little, and RPBE has no dispersion, so it binds large fragments too weakly. A star marks what is adsorbed. Each fragment is alone in its cell on a clean face, where a film that grows is crowded and rough. Energies are electronic, with no zero-point energy unless they say so. The slab is Ir48Si48, with its lowest 48 atoms held, in a cell of 1.57 nm² by 25 Å, with a dipole correction. Its k-mesh is 2×2 shifted for structures and 2×2 shifted for energies, which are extrapolated from a Gaussian smearing of 0.2 eV. Each energy had a search for lower electronic states. rev-vdW-DF2's also tested for a magnet, and the other methods have spin only where it found one. Wavenumbers are with the slab held still, so by the reduced mass the stretch of a bond to one of its atoms is too low, by up to about half where that atom is much the lighter. Reactants and products are each at their lowest found, and apart, from runs that aren't among those timed here. Atoms count as bonded within 1.22 times the sum of their covalent radii plus 0.1 Å, and hollows of different stacking aren't told apart.", "search": "The learned potential PET-MAD began 18 scans and 40 guesses with the bonds half made, and refined the lowest, which it also tried at 24 other places. Another learned potential climbed from 32 copies of the lowest tops. DFT tried 3 of the lowest paths, and a lower one may exist. Moves between sites and conformers are taken to be faster than the step. One calculator jumped between all these structures, which is the likely cause of any warning on its trajectory's energy.", "known_errors": ["Against 15 barriers of small molecules on Ru, Rh, Ir and NiAl, derived from measurements (three are those of functionals that match molecular beams, one of them RPBE), the mean absolute error was 0.41 eV (46% of the mean size) in rev-vdW-DF2, 0.50 (55%) in r²SCAN+rVV10, 0.35 (39%) in optB88-vdW and 0.16 (18%) in RPBE. On average rev-vdW-DF2 put the 7 from the gas 0.56 eV (77%) too low, the 5 splittings on the surface 0.29 eV (31%) too low and the 3 recombinations 0.28 eV (22%) too high. In rev-vdW-DF2, 29 differences between them of over 0.2 eV (0.87 on average) were 58% off, and 86% had the right sign. So rev-vdW-DF2 missed our pass mark (0.2 eV and 25%, with differences under 50% off and 85% right in sign). RPBE met it. Trends between faces are barely tested. No measured case had a halogen, a precursor or a large ligand, or was on Mo or a silicide.", "A random 162 steps were searched again on PET-MAD alone, about three times as hard and from another seed. In rev-vdW-DF2 its top was over 0.1 eV lower (about 14% of a typical barrier) in 24, and that much higher in 11. Only 10 of the lower ones were converged saddles that lead to the products, and those were at most 0.5 eV lower.", "As a test of the program alone, VASP made r²SCAN+rVV10 single points on the same structures for 1099 steps of smaller fragments without spin. Its barriers differed from our DFT code's by a mean 0.004 eV (0.6% of their mean size), and by at most 0.03."], "outcome": "In DFT a rough band between a minimum of the reactants and one of the products showed no saddle above both, so the top is the highest minimum on it.", "top_above_the_reactants_eV": {"rev-vdW-DF2": 0.28, "r²SCAN+rVV10": 0.3, "optB88-vdW": 0.25, "RPBE": 0.27, "range": "0.05 eV, 18% of their mean size (0.05 eV without RPBE)"}, "reaction_energy_eV": {"rev-vdW-DF2": -0.27, "r²SCAN+rVV10": -0.36, "optB88-vdW": -0.23, "RPBE": -0.21, "range": "0.15 eV, 56% of their mean size (0.13 eV without RPBE)", "signs": "agree"}, "rates": {"about": "By transition-state theory, at kT/h over the highest in free energy of the top and the two sides, with no tunnelling, diffusion or count of equivalent paths. Where two fragments meet, a constant is per site, and is to be multiplied by both coverages. The adsorbate's atoms vibrate harmonically on a rigid slab, with imaginary modes and those under 50 cm⁻¹ raised to that, which understates the entropy of what is loosely bound.", "°C": [200, 300, 400], "forward": {"rev-vdW-DF2_zero_point_change_to_the_top_eV": -0.01, "rev-vdW-DF2_prefactor_over_the_top_at_300_°C_per_s": "2.0e+13", "log10_rate_constant_per_s": {"rev-vdW-DF2": [10.3, 10.9, 11.3], "r²SCAN+rVV10": [10.1, 10.7, 11.2], "optB88-vdW": [10.7, 11.2, 11.6], "RPBE": [10.5, 11.1, 11.5], "range": [0.6, 0.5, 0.4], "range_without_RPBE": [0.6, 0.5, 0.4]}}, "backward": {"rev-vdW-DF2_zero_point_change_to_the_top_eV": -0.01, "rev-vdW-DF2_prefactor_over_the_top_at_300_°C_per_s": "1.4e+13", "log10_rate_constant_per_s": {"rev-vdW-DF2": [7.3, 8.4, 9.1], "r²SCAN+rVV10": [6.1, 7.4, 8.3], "optB88-vdW": [8.1, 9.0, 9.7], "RPBE": [8.1, 9.0, 9.7], "range": [2.0, 1.6, 1.4], "range_without_RPBE": [2.0, 1.6, 1.4]}}}, "in_rev-vdW-DF2": {"apart": {"SiH2CH3*": "Si to 2 Ir; H to 1 Ir", "SiHCH3*": "Si to 2 Ir", "H*": "H to 1 Ir"}, "along_the_path": {"before": {"eV_against_the_top_on_the_structures_mesh": 0.0, "parting_Si5–H7_Å": 1.75, "bonded": "Si to 2 Ir and 1 Si; H to 1 Si"}, "top": {"eV_against_the_top_on_the_structures_mesh": 0.0, "parting_Si5–H7_Å": 1.75, "bonded": "Si to 2 Ir and 1 Si; H to 1 Si"}, "after": {"eV_against_the_top_on_the_structures_mesh": -0.52, "parting_Si5–H7_Å": 3.08, "bonded": "Si to 2 Ir; H to 1 Si"}}, "at_the_top": {"bonds_to_the_slab_Å": {"Si5–Ir(s)": [2.32, 2.86], "Si5–Si(s)": [2.63], "H7–Si(s)": [1.68]}, "own_bonds_Å": {"C1–H2": 1.1, "C1–H3": 1.1, "C1–H4": 1.1, "C1–Si5": 1.87, "Si5–H6": 1.51, "Si5–H7": 1.75}, "bader_charge_e": 0.25, "bader_charges_e": {"C1": -0.72, "H2": 0.03, "H3": 0.04, "H4": 0.02, "Si5": 2.18, "H6": -0.62, "H7": -0.68}, "work_function_eV": {"clean": 4.95, "with_it": 4.6}, "d_band_centre_of_the_bonded_atoms_when_clean_eV": -2.11, "largest_move_of_a_slab_atom_Å": 0.14, "wavenumbers_cm-1": "64 103 143 186 197 306 344 629 691 715 757 846 1055 1227 1389 1393 1400 2060 2933 3007 3030", "structure_Å": "C1 0.00 0.00 2.85; H2 -0.06 -0.52 3.81; H3 1.00 0.46 2.74; H4 -0.74 0.81 2.83; Si5 -0.26 -1.18 1.41; H6 0.22 -2.55 1.81; H7 -1.91 -1.67 1.68; Ir(s) -0.52 -0.42 -0.77; Ir(s) 1.51 -2.31 -0.53; Si(s) -2.51 -1.59 0.12"}}, "notes": ["Another path has a saddle in rev-vdW-DF2, at +0.19 eV from this top."], "run_times": ["a search for a fragment's poses with the learned potential PET-MAD (103 atoms): 279 s on 16 vCPUs (Intel Xeon).", "a search for a step's saddles with the learned potential PET-MAD (103 atoms): 992 s on 16 vCPUs (AMD EPYC).", "rev-vdW-DF2 search for a saddle and its ends in our DFT code, with the learned potential PET-MAD choosing the steps (103 atoms): 1,983 s on 16 vCPUs (AMD EPYC).", "rev-vdW-DF2 relaxation of a slab in our DFT code (96 atoms): 55 s on 16 vCPUs (AMD EPYC).", "rev-vdW-DF2 single point on a slab in our DFT code, with a search for lower electronic states, 3 runs (96 to 103 atoms): 29 to 616 s each on 16 vCPUs (AMD EPYC, Intel Xeon).", "r²SCAN+rVV10 single point on a slab in our DFT code, with a search for lower electronic states, 2 runs (96 to 103 atoms): 116 to 366 s each on 16 vCPUs (AMD EPYC, Intel Xeon).", "optB88-vdW single point on a slab in our DFT code, with a search for lower electronic states, 2 runs (96 to 103 atoms): 31 to 41 s each on 16 vCPUs (AMD EPYC).", "RPBE single point on a slab in our DFT code, with a search for lower electronic states, 2 runs (96 to 103 atoms): 21 to 54 s each on 16 vCPUs (AMD EPYC, Intel Xeon).", "searches for saddles and their ends with a learned potential, and not DFT (103 atoms): 12 s on one shared H100.", "rev-vdW-DF2 force constants of an adsorbate by finite differences in our DFT code, 2 runs (103 atoms): 314 to 1,200 s each on 16 vCPUs (AMD EPYC, Intel Xeon)."]}